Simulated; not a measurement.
{"formula": "TiNiAl2", "space_group": "P4/mmm", "property": "Bader charges", "method": {"name": "r²SCAN, with Bader's analysis of the density", "program": "our DFT code", "known_error": "In our tests on over 100 crystals, our DFT code's and VASP's mean charges of an element differed by 0.01 e in the median, and by about 0.3 e at most, in perchlorates, where our DFT code's match a calculation with all the electrons."}, "notes": ["A Bader charge is not an oxidation state: in a salt it's usually smaller, and in an alloy it also counts how the atoms share the space.", "Our own script averages the atoms' charges, and gives any maximum of the density on a bond between two like atoms of a non-metal or metalloid to those atoms.", "Electrons between the atoms, as in an electride, count as an atom's unless the density has a maximum there."], "structure": {"cell": {"a": 2.842, "c": 6.854}, "sites": [["Ti", "1a", 0, 0, 0], ["Ni", "1b", 0, 0, 0.5], ["Al", "2h", 0.5, 0.5, 0.2887]], "relaxed_in": "r²SCAN", "starting_structure": "a calculated one from the Alexandria database"}, "values": {"mean_charges_e": {"Ti": 0.75, "Ni": -2.09, "Al": 0.67}, "mean_basin_volumes_Å3": {"Ti": 12.9, "Ni": 19.1, "Al": 11.7}}, "ground_state": {"method": "r²SCAN", "program": "our DFT code", "energy_above_hull_meV_per_atom": 14, "magnetic_order": "none"}, "run_times": {"this_property": ["Our DFT code, r²SCAN single point with Bader charges (4 atoms, 3,888 k-points): 18 s on 4 vCPUs (AMD EPYC)."]}}